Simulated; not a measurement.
{"formula": "KCu2H3Se2O10", "space_group": "C2/m", "property": "effective masses", "method": {"name": "r²SCAN without spin–orbit coupling or phonons, as the bare bands' conductivity masses, averaged over each edge's carriers at 300 K", "program": "The DFT code and BoltzTraP2 26.3.1", "known_error": "We have no test on magnets or on bands as narrow as its electrons' and holes', whose masses depend strongly on the functional, and whose real carriers often hop as small polarons."}, "notes": ["A carrier's mass is the harmonic mean over directions.", "The distance to the next band is the least at one k-point, among the states within 0.1 eV of the edge.", "A density-of-states mass is that of one band with both spins which would hold as many carriers.", "The moments are held in their order, which a real crystal may have lost at 300 K. Another order, even of nearly the same energy, can halve or double a heavy mass.", "Values are capped at 50 mₑ. A heavier mass is only rough, and the interpolation's noise can make it far too light.", "Coordinates of k are in the reciprocal axes of the conventional cell.", "The remaining notes are on the crystal's structure and ground state.", "r²SCAN can choose the wrong magnetic order, or give one to a crystal that really has none."], "caution": "Some of these results are doubtful; see the notes after them.", "structure": {"cell": {"a": 9.129, "b": 6.422, "c": 7.897, "beta": 117.76}, "sites": [["K", "2a", 0, 0, 0], ["Cu", "4f", 0.25, 0.25, 0.5], ["H", "2c", 0, 0, 0.5], ["H", "4i", 0.197, 0, 0.7066], ["Se", "4i", 0.4229, 0, 0.2119], ["O", "4i", 0.1508, 0, 0.5673], ["O", "4i", 0.3024, 0, 0.9829], ["O", "4i", 0.3134, 0, 0.329], ["O", "8j", 0.0412, 0.2876, 0.2709]], "relaxed_in": "r²SCAN", "starting_structure": "a calculated one from the Materials Cloud three-dimensional crystals database, as copied in the data set Massive Atomic Diversity"}, "values": {"electron_mass_mₑ": 8.2, "electron_masses_by_direction_mₑ": {"along b": 5.1, "at 15° from the normal to the ab plane": 7.6, "at 15° from a": 25}, "electron_density_of_states_mass_mₑ": 6.5, "effective_density_of_conduction_states_at_300_K_per_cm3": 4.2e+20, "conduction_bottom_at": "near k = (0.44, 0, −0.64)", "distance_to_the_next_conduction_band_of_its_spin_eV": 0.21, "distance_to_the_conduction_bottom_of_the_other_spin_eV": 1.82, "hole_mass_mₑ": 4.2, "hole_masses_by_direction_mₑ": {"along b": 1.8, "along a": 5.8, "normal to the ab plane": "over 50"}, "hole_density_of_states_mass_mₑ": 4.1, "effective_density_of_valence_states_at_300_K_per_cm3": 2.1e+20, "valence_top_at": "zone-boundary point k = (0, 0, 0.5)", "distance_to_the_next_valence_band_of_its_spin_eV": 0.3, "distance_to_the_valence_top_of_the_other_spin_eV": 0.49}, "ground_state": {"method": "r²SCAN", "program": "dft", "energy_above_hull_meV_per_atom": 0, "magnetic_order": "ferromagnetic", "kind_of_order_is_decided_in_this_method": false}, "notes_on_the_results": {"notes": ["Holes, whose edge lies at the zone-boundary point k = (0, 0, 0.5): 1.83 mₑ along b, 5.75 along a and 520 normal to the ab plane, with a harmonic mean of 4.16. Their density-of-states mass, that of one band with both spins which would hold as many carriers as all their valleys do, is 4.07 mₑ. At the edge's own wavevector, the next band of its spin lies 0.44 eV lower. Among the states within 0.1 eV of the edge, that vertical distance falls to about 0.30 eV. The other spin's edge lies about 0.49 eV lower.", "HSE06 puts the conduction bottom at zone-boundary point k = (1, 0, 0), so the electrons' masses may differ from these.", "The gap of these bands, 1.08 eV, is well under HSE06's, 3.89, but HSE06 can overstate the gaps of such compounds, so either may be the nearer.", "The remaining notes are on the crystal's structure and ground state.", "The magnetic order is undecided, since the lowest states are too close to rank with confidence.", "Without a U, the gap in r²SCAN of a compound with moments on an open d shell can be several times too narrow."]}, "run_times": {"this_property": ["r²SCAN single point with band energies, 6 runs (18 atoms, 192 k-points, spin-polarised): from 18 s (bands at 1 k-point) to 39 s (bands at 320 k-points) on 16 vCPUs (AMD EPYC), summing to 3.1 min.", "BoltzTraP2, band interpolation and Boltzmann transport (18 atoms, 5 bands, 486 irreducible k-points): 7 s on 4 vCPUs (Intel Xeon).", "Together these used 51 vCPU-minutes."]}}